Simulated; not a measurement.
{"series": "A vacancy of O (3-fold in the interior), in a stack of monoclinic HfO₂(001) between TiN(111) electrodes, by its depth", "what_changes": "its depth", "about": "These values are gathered from the members' own records, and the series may have further members that aren't given here. A pair of members is compared in the methods that have both. The methods disagree on it if two put it in opposite orders, each by more than any stated margin, and it's otherwise too close to tell if one is within that margin. Signs are counted likewise. A percentage is null where the mean size is within the margin. Agreement between methods doesn't show that they're right.", "quantities": [{"quantity": "the formation energy at the electrode's Fermi level, with atoms from their elements, in eV", "methods_and_checks": ["Plane-wave PAW DFT, with waves that fade out about a cutoff of 510 eV and end at 561, a shifted 2×2×1 k-mesh and 0.2 eV of Gaussian smearing, extrapolated to none. The meta-GGA r²SCAN relaxed all the atoms, and so did the screened hybrid HSE06 for a defect that was put over 3.5 Å into the oxide. The other values, with the meta-GGA LAK's and the GGA PBEsol's, are single points on r²SCAN's structures. Each functional's last run had a search for lower electronic states, and a free spin unless a note says otherwise. A hybrid gives the oxide the widest gap of these, and is the least suited to the metal. Against 10 measured barriers for electrons, in stacks with stoichiometric interfaces, HSE06 was 1.34 eV off on average (42% of their size), mostly too low. That failed our check, as it did no better between like cases than predicting no change. Against 8 measured barriers for electrons, in stacks with oxidised interfaces, HSE06 was 0.80 eV off on average (25% of their size), mostly too low. That failed our check, as it did no better between like cases than predicting no change. A defect's shift of the barrier had the measured sign in 9 of 9 cases in HSE06, as a median over sites, though 7 of those medians were under 0.1 eV. No formation energy or size of a shift was checked. The cell is neutral, so any charge on the defect comes from the electrodes, whose Fermi level sets it. Every value is for this cell's 6.3 × 10¹³ defects per cm², with no correction to a lone defect. Inside the oxide that density favours smaller charges, lowers a positive defect's levels and raises a negative one's. No value has vibrations or temperature."], "members": [{"member": "2.1 Å from the electrode's outer plane at interface 1, where O150 had two Hf and one Ti", "note": "In PBEsol the oxide's inner atoms hold a little charge at the Fermi level, in the tails of the electrode's states or in states of their own. In HSE06 the spins of far atoms differ from the clean stack's, which adds noise to that energy.", "HSE06": 5.67, "LAK": 5.78, "r²SCAN": 5.99, "PBEsol": 5.84}, {"member": "4.5 Å from the electrode's outer plane at interface 1, in the monoclinic HfO₂, where O187 had three Hf", "LAK": 6.69, "r²SCAN": 6.76}, {"member": "7.4 Å from the electrode's outer plane at interface 1, in the monoclinic HfO₂, where O222 had three Hf", "note": "Its charge state is 0 in LAK and r²SCAN.", "LAK": 6.71, "r²SCAN": 6.8}, {"member": "8.4 Å from the electrode's outer plane at interface 1, in the monoclinic HfO₂, where O240 had three Hf", "note": "Its charge state is 0 in LAK and r²SCAN.", "LAK": 6.67, "r²SCAN": 6.77}, {"member": "7.3 Å from the electrode's outer plane at interface 2, in the monoclinic HfO₂, where O274 had three Hf", "note": "Its charge state is 0 in LAK and r²SCAN.", "LAK": 6.68, "r²SCAN": 6.78}, {"member": "4.7 Å from the electrode's outer plane at interface 2, in the monoclinic HfO₂, where O310 had three Hf", "note": "Its charge state is 0 in LAK and r²SCAN.", "LAK": 6.47, "r²SCAN": 6.54}, {"member": "0.9 Å from the electrode's outer plane at interface 2, where O353 had three Ti and one Hf", "note": "In PBEsol the oxide's inner atoms hold a little charge at the Fermi level, in the tails of the electrode's states or in states of their own. In HSE06 the spins of far atoms differ from the clean stack's, which adds noise to that energy.", "HSE06": 4.99, "LAK": 5.06, "r²SCAN": 5.27, "PBEsol": 5.08}], "agreement": {"margin": 0.05, "all methods": {"on_each_member's_sign": {"agree": 7, "disagree": 0}, "on_each_pair's_order": {"agree": 15, "disagree": 0, "too_close_to_tell": 6}}, "r²SCAN against LAK": {"on_each_member's_sign": {"agree": 7, "disagree": 0}, "on_each_pair's_order": {"agree": 15, "disagree": 0, "too_close_to_tell": 6}, "mean_difference": 0.121, "mean_absolute_difference_as_percent_of_the_mean_size": 1.9, "mean_absolute_difference_in_changes_between_members_as_percent_of_their_mean_size": 10.2}, "HSE06 against LAK": {"on_each_member's_sign": {"agree": 2, "disagree": 0}, "on_each_pair's_order": {"agree": 1, "disagree": 0}, "mean_difference": -0.09, "mean_absolute_difference_as_percent_of_the_mean_size": 1.7, "mean_absolute_difference_in_changes_between_members_as_percent_of_their_mean_size": 5.6}, "PBEsol against LAK": {"on_each_member's_sign": {"agree": 2, "disagree": 0}, "on_each_pair's_order": {"agree": 1, "disagree": 0}, "mean_difference": 0.04, "mean_absolute_difference_as_percent_of_the_mean_size": 0.7, "mean_absolute_difference_in_changes_between_members_as_percent_of_their_mean_size": 5.6}}}, {"quantity": "the shift of the electron barrier at the nearer interface, in eV", "methods_and_checks": ["Plane-wave PAW DFT, with waves that fade out about a cutoff of 510 eV and end at 561, a shifted 2×2×1 k-mesh and 0.2 eV of Gaussian smearing, extrapolated to none. The meta-GGA r²SCAN relaxed all the atoms, and so did the screened hybrid HSE06 for a defect that was put over 3.5 Å into the oxide. The other values, with the meta-GGA LAK's and the GGA PBEsol's, are single points on r²SCAN's structures. Each functional's last run had a search for lower electronic states, and a free spin unless a note says otherwise. A hybrid gives the oxide the widest gap of these, and is the least suited to the metal. Against 10 measured barriers for electrons, in stacks with stoichiometric interfaces, HSE06 was 1.34 eV off on average (42% of their size), mostly too low. That failed our check, as it did no better between like cases than predicting no change. Against 8 measured barriers for electrons, in stacks with oxidised interfaces, HSE06 was 0.80 eV off on average (25% of their size), mostly too low. That failed our check, as it did no better between like cases than predicting no change. A defect's shift of the barrier had the measured sign in 9 of 9 cases in HSE06, as a median over sites, though 7 of those medians were under 0.1 eV. No formation energy or size of a shift was checked. The cell is neutral, so any charge on the defect comes from the electrodes, whose Fermi level sets it. Every value is for this cell's 6.3 × 10¹³ defects per cm², with no correction to a lone defect. Inside the oxide that density favours smaller charges, lowers a positive defect's levels and raises a negative one's. No value has vibrations or temperature."], "members": [{"member": "2.1 Å from the electrode's outer plane at interface 1, where O150 had two Hf and one Ti", "note": "In PBEsol the oxide's inner atoms hold a little charge at the Fermi level, in the tails of the electrode's states or in states of their own. In HSE06 the spins of far atoms differ from the clean stack's, which adds noise to that energy.", "HSE06": -0.04, "LAK": -0.04, "r²SCAN": -0.04, "PBEsol": -0.04}, {"member": "4.5 Å from the electrode's outer plane at interface 1, in the monoclinic HfO₂, where O187 had three Hf", "LAK": -0.03, "r²SCAN": -0.03}, {"member": "0.9 Å from the electrode's outer plane at interface 2, where O353 had three Ti and one Hf", "note": "In PBEsol the oxide's inner atoms hold a little charge at the Fermi level, in the tails of the electrode's states or in states of their own. In HSE06 the spins of far atoms differ from the clean stack's, which adds noise to that energy.", "HSE06": 0.02, "LAK": 0.02, "r²SCAN": 0.01, "PBEsol": 0.01}], "agreement": {"margin": 0.02, "all methods": {"on_each_member's_sign": {"agree": 2, "disagree": 0, "too_close_to_tell": 1}, "on_each_pair's_order": {"agree": 2, "disagree": 0, "too_close_to_tell": 1}}, "r²SCAN against LAK": {"on_each_member's_sign": {"agree": 2, "disagree": 0, "too_close_to_tell": 1}, "on_each_pair's_order": {"agree": 2, "disagree": 0, "too_close_to_tell": 1}, "mean_difference": -0.00333, "mean_absolute_difference_as_percent_of_the_mean_size": 11.1, "mean_absolute_difference_in_changes_between_members_as_percent_of_their_mean_size": 16.7}, "HSE06 against LAK": {"on_each_member's_sign": {"agree": 1, "disagree": 0, "too_close_to_tell": 1}, "on_each_pair's_order": {"agree": 1, "disagree": 0}, "mean_difference": 0.0, "mean_absolute_difference_as_percent_of_the_mean_size": 0.0, "mean_absolute_difference_in_changes_between_members_as_percent_of_their_mean_size": 0.0}, "PBEsol against LAK": {"on_each_member's_sign": {"agree": 1, "disagree": 0, "too_close_to_tell": 1}, "on_each_pair's_order": {"agree": 1, "disagree": 0}, "mean_difference": -0.005, "mean_absolute_difference_as_percent_of_the_mean_size": 16.7, "mean_absolute_difference_in_changes_between_members_as_percent_of_their_mean_size": 16.7}}}]}